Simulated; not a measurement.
{"series": "Ions by the loss of CO from Co(CO)4X, in the gas", "what_changes": "the ligand X", "about": "These values are gathered from the members' own records, and the series may have further members that aren't given here. A pair of members is compared in the methods that have both. The methods disagree on it if two put it in opposite orders, each by more than any stated margin, and it's otherwise too close to tell if one is within that margin. Signs are counted likewise. A percentage is null where the mean size is within the margin. Agreement between methods doesn't show that they're right.", "quantities": [{"quantity": "the threshold at 0 K of dissociative ionisation, in eV", "methods_and_checks": ["A threshold is the least energy that an electron has to bring for the parts at rest, with no barrier or resonance calculated, and a negative one means that the step gives out energy. Single points in PySCF, in a triple-zeta basis with diffuse functions (quadruple zeta for CCSD(T)), on ωB97X-D3(BJ) structures, with a shared spin–orbit shift and, unless the value is vertical, zero-point energy. A member may never have been made. Each ion has the lowest form that any start reached. Other isomers weren't searched for, and may lie lower. The check that follows covers only the members that are marked as within it. On 16 measured thresholds of dissociative ionisation (of halomethanes, three hydrides and three carbonyls), ωB97M-V is off by a mean of 0.25 eV (2.1%), which passes the limit of 3% that was set beforehand, as do its trends."], "members": [{"member": "e⁻ + CoH(CO)4 → CoH(CO)3⁺ + CO + 2 e⁻ (X = H)", "note": "ωB97M-V lies 0.48 eV outside the other functionals' range for this value, so the main value is unsure. In smaller compounds of transition metals where it did so, CCSD(T) usually lay towards the others. The double hybrid lies 1.02 eV outside the other functionals' range for this value. Either side may be wrong, as where one determinant describes a species badly.", "ωB97M-V": 8.53, "PBE0-D3(BJ)": 9.02, "r²SCAN-D4": 9.83, "B2GP-PLYP-D3(BJ)": 10.84}, {"member": "e⁻ + CoMe(CO)4 → CoMe(CO)3⁺ + CO + 2 e⁻ (X = Me)", "note": "ωB97M-V lies 0.44 eV outside the other functionals' range for this value, so the main value is unsure. In smaller compounds of transition metals where it did so, CCSD(T) usually lay towards the others. The double hybrid lies 0.86 eV outside the other functionals' range for this value. Either side may be wrong, as where one determinant describes a species badly.", "ωB97M-V": 8.11, "PBE0-D3(BJ)": 8.55, "r²SCAN-D4": 9.34, "B2GP-PLYP-D3(BJ)": 10.21}, {"member": "e⁻ + CoEt(CO)4 → CoEt(CO)3⁺ + CO + 2 e⁻ (X = Et)", "note": "ωB97M-V lies 0.41 eV outside the other functionals' range for this value, so the main value is unsure. In smaller compounds of transition metals where it did so, CCSD(T) usually lay towards the others. The double hybrid lies 1.06 eV outside the other functionals' range for this value. Either side may be wrong, as where one determinant describes a species badly. Its own record has more doubts.", "ωB97M-V": 7.66, "PBE0-D3(BJ)": 8.07, "r²SCAN-D4": 8.7, "B2GP-PLYP-D3(BJ)": 9.75}, {"member": "e⁻ + Co(CF3)(CO)4 → Co(CF3)(CO)3⁺ + CO + 2 e⁻ (X = CF3, trifluoromethyl)", "note": "ωB97M-V lies 0.38 eV outside the other functionals' range for this value, so the main value is unsure. In smaller compounds of transition metals where it did so, CCSD(T) usually lay towards the others. The double hybrid lies 0.75 eV outside the other functionals' range for this value. Either side may be wrong, as where one determinant describes a species badly.", "ωB97M-V": 8.81, "PBE0-D3(BJ)": 9.2, "r²SCAN-D4": 9.97, "B2GP-PLYP-D3(BJ)": 10.71}, {"member": "e⁻ + Co(SiH3)(CO)4 → Co(SiH3)(CO)3⁺ (rearranged) + CO + 2 e⁻ (X = SiH3, silyl)", "note": "Co(SiH3)(CO)3⁺ has 1 stretched or broken Co–H bond (3.02 Å). So this value isn't comparable with an intact ion's. ωB97M-V lies 0.43 eV outside the other functionals' range for this value, so the main value is unsure. In smaller compounds of transition metals where it did so, CCSD(T) usually lay towards the others. The double hybrid lies 1.51 eV outside the other functionals' range for this value. Either side may be wrong, as where one determinant describes a species badly. Its own record has more doubts.", "ωB97M-V": 8.52, "PBE0-D3(BJ)": 8.95, "r²SCAN-D4": 9.73, "B2GP-PLYP-D3(BJ)": 11.24}, {"member": "e⁻ + Co(SiCl3)(CO)4 → Co(SiCl3)(CO)3⁺ + CO + 2 e⁻ (X = SiCl3, trichlorosilyl)", "note": "ωB97M-V lies 0.40 eV outside the other functionals' range for this value, so the main value is unsure. In smaller compounds of transition metals where it did so, CCSD(T) usually lay towards the others. The double hybrid lies 1.47 eV outside the other functionals' range for this value. Either side may be wrong, as where one determinant describes a species badly. Its own record has more doubts.", "ωB97M-V": 8.69, "PBE0-D3(BJ)": 9.09, "r²SCAN-D4": 9.64, "B2GP-PLYP-D3(BJ)": 11.11}], "agreement": {"margin": 0.05, "all methods": {"on_each_member's_sign": {"agree": 6, "disagree": 0}, "on_each_pair's_order": {"agree": 9, "disagree": 6}}, "PBE0-D3(BJ) against ωB97M-V": {"on_each_member's_sign": {"agree": 6, "disagree": 0}, "on_each_pair's_order": {"agree": 14, "disagree": 0, "too_close_to_tell": 1}, "mean_difference": 0.427, "mean_absolute_difference_as_percent_of_the_mean_size": 5.1, "mean_absolute_difference_in_changes_between_members_as_percent_of_their_mean_size": 8.5}, "r²SCAN-D4 against ωB97M-V": {"on_each_member's_sign": {"agree": 6, "disagree": 0}, "on_each_pair's_order": {"agree": 12, "disagree": 2, "too_close_to_tell": 1}, "mean_difference": 1.15, "mean_absolute_difference_as_percent_of_the_mean_size": 13.7, "mean_absolute_difference_in_changes_between_members_as_percent_of_their_mean_size": 31.6}, "B2GP-PLYP-D3(BJ) against ωB97M-V": {"on_each_member's_sign": {"agree": 6, "disagree": 0}, "on_each_pair's_order": {"agree": 10, "disagree": 4, "too_close_to_tell": 1}, "mean_difference": 2.26, "mean_absolute_difference_as_percent_of_the_mean_size": 26.9, "mean_absolute_difference_in_changes_between_members_as_percent_of_their_mean_size": 70.7}}}, {"quantity": "the threshold at 0 K of dissociative attachment, with the electron on what remains, in eV", "methods_and_checks": ["A threshold is the least energy that an electron has to bring for the parts at rest, with no barrier or resonance calculated, and a negative one means that the step gives out energy. Single points in PySCF, in a triple-zeta basis with diffuse functions (quadruple zeta for CCSD(T)), on ωB97X-D3(BJ) structures, with a shared spin–orbit shift and, unless the value is vertical, zero-point energy. A member may never have been made. Each ion has the lowest form that any start reached. Other isomers weren't searched for, and may lie lower. Thresholds of attachment aren't checked against measurements."], "members": [{"member": "e⁻ + CoH(CO)4 → CoH(CO)3⁻ + CO (X = H)", "note": "The double hybrid lies 1.77 eV outside the other functionals' range for this value. Either side may be wrong, as where one determinant describes a species badly. In the reference determinant of B2GP-PLYP-D3(BJ), CoH(CO)3⁻ is a mixture of spins (⟨S²⟩ is 1.42, against 0.75 for a pure doublet), which makes B2GP-PLYP-D3(BJ) less sure.", "ωB97M-V": -0.22, "PBE0-D3(BJ)": -0.22, "r²SCAN-D4": -0.27, "B2GP-PLYP-D3(BJ)": 1.56}, {"member": "e⁻ + CoMe(CO)4 → CoMe(CO)3⁻ + CO (X = Me)", "note": "The double hybrid lies 1.65 eV outside the other functionals' range for this value. Either side may be wrong, as where one determinant describes a species badly. In the reference determinant of B2GP-PLYP-D3(BJ), CoMe(CO)3⁻ is a mixture of spins (⟨S²⟩ is 1.57, against 0.75 for a pure doublet), which makes B2GP-PLYP-D3(BJ) less sure.", "ωB97M-V": -0.4, "PBE0-D3(BJ)": -0.39, "r²SCAN-D4": -0.27, "B2GP-PLYP-D3(BJ)": 1.38}, {"member": "e⁻ + CoEt(CO)4 → CoEt(CO)3⁻ (rearranged) + CO (X = Et)", "note": "CoEt(CO)3⁻ has 1 stretched or broken Co–H bond (3.26 Å). So this value isn't comparable with an intact ion's. The double hybrid lies 1.89 eV outside the other functionals' range for this value. Either side may be wrong, as where one determinant describes a species badly. In the reference determinant of B2GP-PLYP-D3(BJ), CoEt(CO)3⁻ is a mixture of spins (⟨S²⟩ is 1.51, against 0.75 for a pure doublet), which makes B2GP-PLYP-D3(BJ) less sure.", "ωB97M-V": -0.36, "PBE0-D3(BJ)": -0.35, "r²SCAN-D4": -0.35, "B2GP-PLYP-D3(BJ)": 1.54}, {"member": "e⁻ + Co(CF3)(CO)4 → Co(CF3)(CO)3⁻ + CO (X = CF3, trifluoromethyl)", "note": "The double hybrid lies 1.30 eV outside the other functionals' range for this value. Either side may be wrong, as where one determinant describes a species badly. In the reference determinant of B2GP-PLYP-D3(BJ), Co(CF3)(CO)3⁻ is a mixture of spins (⟨S²⟩ is 1.49, against 0.75 for a pure doublet), which makes B2GP-PLYP-D3(BJ) less sure.", "ωB97M-V": -0.97, "PBE0-D3(BJ)": -0.96, "r²SCAN-D4": -0.88, "B2GP-PLYP-D3(BJ)": 0.42}, {"member": "e⁻ + Co(SiH3)(CO)4 → Co(SiH3)(CO)3⁻ (rearranged) + CO (X = SiH3, silyl)", "note": "Co(SiH3)(CO)3⁻ has 1 stretched or broken Co–H bond (3.23 Å). So this value isn't comparable with an intact ion's. The double hybrid lies 2.04 eV outside the other functionals' range for this value. Either side may be wrong, as where one determinant describes a species badly. In the reference determinant of B2GP-PLYP-D3(BJ), Co(SiH3)(CO)3⁻ is a mixture of spins (⟨S²⟩ is 1.33, against 0.75 for a pure doublet), which makes B2GP-PLYP-D3(BJ) less sure.", "ωB97M-V": -0.68, "PBE0-D3(BJ)": -0.64, "r²SCAN-D4": -0.61, "B2GP-PLYP-D3(BJ)": 1.43}, {"member": "e⁻ + Co(SiCl3)(CO)4 → Co(SiCl3)(CO)3⁻ + CO (X = SiCl3, trichlorosilyl)", "note": "The double hybrid lies 1.62 eV outside the other functionals' range for this value. Either side may be wrong, as where one determinant describes a species badly. In the reference determinant of B2GP-PLYP-D3(BJ), Co(SiCl3)(CO)3⁻ is a mixture of spins (⟨S²⟩ is 1.29, against 0.75 for a pure doublet), which makes B2GP-PLYP-D3(BJ) less sure.", "ωB97M-V": -1.44, "PBE0-D3(BJ)": -1.37, "r²SCAN-D4": -1.3, "B2GP-PLYP-D3(BJ)": 0.32}], "agreement": {"margin": 0.05, "all methods": {"on_each_member's_sign": {"agree": 0, "disagree": 6}, "on_each_pair's_order": {"agree": 11, "disagree": 1, "too_close_to_tell": 3}}, "PBE0-D3(BJ) against ωB97M-V": {"on_each_member's_sign": {"agree": 6, "disagree": 0}, "on_each_pair's_order": {"agree": 14, "disagree": 0, "too_close_to_tell": 1}, "mean_difference": 0.0233, "mean_absolute_difference_as_percent_of_the_mean_size": 3.4, "mean_absolute_difference_in_changes_between_members_as_percent_of_their_mean_size": 5.4}, "r²SCAN-D4 against ωB97M-V": {"on_each_member's_sign": {"agree": 6, "disagree": 0}, "on_each_pair's_order": {"agree": 13, "disagree": 0, "too_close_to_tell": 2}, "mean_difference": 0.065, "mean_absolute_difference_as_percent_of_the_mean_size": 12.0, "mean_absolute_difference_in_changes_between_members_as_percent_of_their_mean_size": 16.2}, "B2GP-PLYP-D3(BJ) against ωB97M-V": {"on_each_member's_sign": {"agree": 0, "disagree": 6}, "on_each_pair's_order": {"agree": 12, "disagree": 0, "too_close_to_tell": 3}, "mean_difference": 1.79, "mean_absolute_difference_as_percent_of_the_mean_size": 263.4, "mean_absolute_difference_in_changes_between_members_as_percent_of_their_mean_size": 49.0}}}]}